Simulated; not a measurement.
{"material": "SrGeO₃/SrSn₀.₇₅Ti₀.₂₅O₃ on SrTiO₃(001)", "family": "junctions of perovskite oxides", "design": {"substrate": "SrTiO3", "face": "001", "first": "SrGeO3", "second": "SrSn0.75Ti0.25O3"}, "junction": "SrGeO₃/SrSn₀.₇₅Ti₀.₂₅O₃ on SrTiO₃(001)", "structure": "perovskite", "substrate": "SrTiO₃", "face": "(001)", "method": {"program": "dft", "version": "0.2.0 for most permittivities and relaxations of superlattices", "settings": "PAW at 520 eV. Each layer is relaxed in r²SCAN as a strained bulk crystal. Its band edges are those of a dielectric-dependent hybrid, which is PBE0 with its share of exact exchange set once to the inverse of the layer's electronic permittivity in r²SCAN. r²SCAN adds the shifts from a finer k-mesh and from spin–orbit coupling. The potentials at the atoms of an r²SCAN superlattice line up the two layers, whose middles are held while the interfaces relax, and the barriers are the mean of its two interfaces'."}, "check_against_measurements": {"summary": "The barrier for holes was compared with five measured junctions (Schafranek et al., 2011; Treske et al., 2015; Baniecki et al., 2017; Kim et al., 2019; Hoffmann et al., 2026), which are too few for a verdict. Two of the five are photoemission values that their authors think 0.3 and 0.4 eV too small, and two more junctions were left out since laboratories disagree. Its mean error was 0.58 eV in a value, more than the measured values' mean size of 0.34 eV, and 0.43 eV in a change between two junctions, which beats predicting no change (0.73 eV) only through one of the five. Two barriers calculated as 1.1 eV were measured as 0.16 and 0.30 eV, and one calculated as −0.54 eV as 0.15 eV. HSE06, which hadn't been chosen beforehand, did better on the same five, with 0.37 eV in a value and 0.16 eV in a change. The barrier for electrons did worse than predicting no change, with a mean error of 1.2 eV on six junctions, whose values were derived from valence offsets and gaps, or from tunnelling fits that their authors call underestimates (Kim et al., 2017 and 2019; Cho et al., 2021). Alloys and the gaps are unchecked.", "properties": {"barrier for holes": {"bar": "missed, with too few cases, an error in a change of 0.43 eV, against a bar of 0.35 and 0.73 for predicting no change, and an error in a value of 0.58 eV, against a bar of 0.17", "least_change_taken_as_resolved": "0.75 eV"}}, "failed": {"barrier for electrons": "an error in a change of 0.83 eV, against a bar of 0.13 and 0.27 for predicting no change"}}, "warnings": "An alloy is one small ordered cell, the interfaces are undoped, and the atoms don't vibrate. Whether a layer could be grown, or would relax its strain, separate or take another structure, is untested. Each bulk layer keeps a centre of inversion, so a ferroelectric is calculated unpolarised. The superlattice's free planes can polarise. In five junctions with a titanate, barring their moves in the plane changed the r²SCAN line-up by up to 0.05 eV. Relaxed in the DFT code's r²SCAN, eleven alloys' lattice constants lay from 0.1% below to 0.8% above the interpolated ones, so an alloy's strains can be out by that much. Two B cations in equal amounts are in rock-salt order, whose gap may be far from a random alloy's. The layers share an AO plane at one interface and a BO₂ plane at the other, and the barriers are the mean of the two. Those planes leave no charge even where the cations' valences differ, so any electron gas is left out.", "definitions": "The barrier for electrons is the second layer's conduction edge less the first's, and that for holes is the first's valence edge less the second's. Of the four methods, the last is the result, and the only one that the check against measurements speaks of. The substrate only sets the lattice in the plane. Strain is positive under tension, against a lattice that in an alloy is interpolated linearly between calculated ones.", "barriers_from_the_first_layer_into_the_second_eV": {"r²SCAN": {"electrons": 2.46, "holes": 0.548}, "HSE06": {"electrons": 2.608, "holes": 0.486}, "dielectric-dependent hybrid": {"electrons": 2.699, "holes": 0.616}, "that hybrid with spin–orbit coupling": {"electrons": 2.695, "holes": 0.617}}, "calculated_alignment": "straddling (type I)", "layers": [{"material": "SrGeO₃", "is_an_ordered_model_of_an_alloy": false, "strains_along_the_cell_vectors_in_the_plane_percent": [2.71, 2.71], "principal_strains_in_the_plane_percent": [2.71, 2.71], "strain_along_the_growth_percent": -1.91, "mean_bonds_A": {"Ge–O": 1.927}, "mean_B_O_B_angles_degrees": {"in the plane": 174.7, "across the plane": 171.5}, "electronic_permittivity_r2scan": 4.57, "share_of_exact_exchange": 0.219, "orbitals_of_the_edges_r2scan": {"valence": {"O 2p": 0.999}, "conduction": {"O 2s": 0.176, "O 2p": 0.274, "Ge 4s": 0.545}}, "gap_eV": {"r²SCAN": 0.878, "HSE06": 1.802, "dielectric-dependent hybrid": 2.205, "that hybrid with spin–orbit coupling": 2.206}, "structure_before_relaxing_A": {"symbols": ["O", "O", "O", "O", "O", "O", "O", "O", "O", "O", "O", "O", "Ge", "Ge", "Ge", "Ge", "Sr", "Sr", "Sr", "Sr"], "cell": [[5.524, 0.0, 0.0], [0.0, 5.524, 0.0], [0.0, 0.0, 7.484738]], "positions": [[1.2429, 1.5191, -0.18711], [4.0049, 1.2429, 0.18711], [1.5191, 4.2811, -0.18711], [4.2811, 4.0049, 0.18711], [0.276213, 0.0, 1.871184], [2.485787, 2.762, 1.871184], [1.2429, 1.5191, 3.929479], [4.0049, 1.2429, 3.555259], [1.5191, 4.2811, 3.929479], [4.2811, 4.0049, 3.555259], [-0.276213, 0.0, 5.613553], [3.038213, 2.762, 5.613553], [0.0, 0.0, 0.0], [2.762, 2.762, 0.0], [0.0, 0.0, 3.742369], [2.762, 2.762, 3.742369], [2.762, 0.0, 1.871184], [0.0, 2.762, 1.871184], [2.762, 0.0, 5.613553], [0.0, 2.762, 5.613553]]}, "structure_after_relaxing_A": {"symbols": ["O", "O", "O", "O", "O", "O", "O", "O", "O", "O", "O", "O", "Ge", "Ge", "Ge", "Ge", "Sr", "Sr", "Sr", "Sr"], "cell": [[5.524, 0.0, 0.0], [0.0, 5.524, 0.0], [0.0, 0.0, 7.460785]], "positions": [[1.381008, 1.380993, 7.370577], [4.143008, 1.381007, 0.090207], [1.380992, 4.142993, 7.370577], [4.142992, 4.143007, 0.090207], [0.1378, -4e-06, 1.865196], [2.6242, 2.761996, 1.865196], [1.381008, 1.380993, 3.8206], [4.143008, 1.381007, 3.640185], [1.380992, 4.142993, 3.8206], [4.142992, 4.143007, 3.640185], [5.3862, 4e-06, 5.595589], [2.8998, 2.762004, 5.595589], [0.0, -0.0, -0.0], [2.762, 2.762, -0.0], [0.0, -0.0, 3.730392], [2.762, 2.762, 3.730392], [2.754228, 5e-06, 1.865196], [0.007772, 2.762005, 1.865196], [2.769772, -5e-06, 5.595589], [-0.007772, 2.761995, 5.595589]]}}, {"material": "SrSn₀.₇₅Ti₀.₂₅O₃", "is_an_ordered_model_of_an_alloy": true, "strains_along_the_cell_vectors_in_the_plane_percent": [-2.63, -2.63], "principal_strains_in_the_plane_percent": [-2.63, -2.63], "strain_along_the_growth_percent": 2.78, "mean_bonds_A": {"Sn–O": 2.037, "Ti–O": 1.959}, "mean_B_O_B_angles_degrees": {"in the plane": 156.7, "across the plane": 179.8}, "electronic_permittivity_r2scan": 4.21, "share_of_exact_exchange": 0.238, "orbitals_of_the_edges_r2scan": {"valence": {"O 2p": 0.987, "Sr 4p": 0.006}, "conduction": {"O 2s": 0.019, "O 2p": 0.12, "Sn 5s": 0.008, "Sn 5p": 0.043, "Ti 3d": 0.792, "Sr 5s": 0.016}}, "gap_eV": {"r²SCAN": 3.885, "HSE06": 4.896, "dielectric-dependent hybrid": 5.521, "that hybrid with spin–orbit coupling": 5.517}, "structure_before_relaxing_A": {"symbols": ["O", "O", "O", "O", "O", "O", "O", "O", "O", "O", "O", "O", "Sn", "Sn", "Sn", "Ti", "Sr", "Sr", "Sr", "Sr"], "cell": [[5.524, 0.0, 0.0], [0.0, 5.524, 0.0], [0.0, 0.0, 8.152152]], "positions": [[1.2429, 1.5191, -0.2038], [4.0049, 1.2429, 0.2038], [1.5191, 4.2811, -0.2038], [4.2811, 4.0049, 0.2038], [0.276206, 0.0, 2.038038], [2.485794, 2.762, 2.038038], [1.5191, 1.2429, 4.279875], [4.2811, 1.5191, 3.872276], [1.2429, 4.0049, 4.279875], [4.0049, 4.2811, 3.872276], [-0.276206, 0.0, 6.114114], [3.038206, 2.762, 6.114114], [0.0, 0.0, 0.0], [2.762, 2.762, 0.0], [0.0, 0.0, 4.076076], [2.762, 2.762, 4.076076], [2.762, 0.0, 2.038038], [0.0, 2.762, 2.038038], [2.762, 0.0, 6.114114], [0.0, 2.762, 6.114114]]}, "structure_after_relaxing_A": {"symbols": ["O", "O", "O", "O", "O", "O", "O", "O", "O", "O", "O", "O", "Sn", "Sn", "Sn", "Ti", "Sr", "Sr", "Sr", "Sr"], "cell": [[5.524, 0.0, 0.0], [0.0, 5.524, 0.0], [-4e-06, -0.001248, 8.246068]], "positions": [[1.042528, 1.719248, 8.243219], [3.8035, 1.042524, 0.002263], [1.720496, 4.480227, 8.243805], [4.481468, 3.803504, 0.002849], [0.00331, -0.000312, 2.070605], [2.758931, 2.761491, 2.11463], [1.645687, 1.182326, 4.124663], [4.341052, 1.645072, 4.121358], [1.182944, 3.877679, 4.12471], [3.87831, 4.340426, 4.121405], [5.520687, -0.000936, 6.175463], [2.765065, 2.761261, 6.131438], [-0.0, -0.0, -0.0], [2.762, 2.762, -0.0], [-2e-06, -0.000624, 4.123034], [2.761998, 2.761376, 4.123034], [2.76174, -0.000823, 2.109534], [0.001018, 2.761009, 2.109527], [2.762256, -0.000426, 6.136534], [-0.001022, 2.761742, 6.136541]]}}], "superlattice": {"thicknesses_A": {"SrGeO₃": 20.5, "SrSn₀.₇₅Ti₀.₂₅O₃": 26.8}, "atoms_held": [1, 3, 6, 8, 11, 14, 17, 20, 23, 26, 29, 31, 34, 36, 39, 42, 45, 48, 51, 53, 56, 59, 63, 66, 70, 73, 76, 79, 82, 85, 89, 92, 95, 98, 102, 105, 108, 111, 115, 118], "structure_before_relaxing_A": {"symbols": ["O", "O", "O", "O", "O", "O", "O", "O", "O", "O", "O", "O", "O", "O", "O", "O", "O", "O", "O", "O", "O", "O", "O", "O", "O", "O", "O", "O", "O", "O", "O", "O", "O", "Ge", "Ge", "Ge", "Ge", "Ge", "Ge", "Ge", "Ge", "Ge", "Ge", "Ge", "Sr", "Sr", "Sr", "Sr", "Sr", "Sr", "Sr", "Sr", "Sr", "Sr", "Sr", "O", "O", "O", "O", "O", "O", "O", "O", "O", "O", "O", "O", "O", "O", "O", "O", "O", "O", "O", "O", "O", "O", "O", "O", "O", "O", "O", "O", "O", "O", "O", "O", "O", "O", "O", "O", "O", "O", "O", "Sn", "Sn", "Sn", "Sn", "Sn", "Sn", "Sn", "Sn", "Sn", "Sn", "Ti", "Ti", "Ti", "Sr", "Sr", "Sr", "Sr", "Sr", "Sr", "Sr", "Sr", "Sr", "Sr", "Sr", "Sr", "Sr"], "cell": [[5.524, 0.0, 0.0], [0.0, 5.524, 0.0], [-1.3e-05, -0.004056, 47.31688]], "positions": [[1.380995, 1.376937, 47.226672], [1.381008, 1.380993, 7.370577], [1.381008, 1.380993, 14.831362], [4.143008, 1.381007, 7.550992], [4.143008, 1.381007, 15.011777], [1.380979, 4.138937, 47.226672], [1.380992, 4.142993, 7.370577], [1.380992, 4.142993, 14.831362], [4.142992, 4.143007, 7.550992], [4.142992, 4.143007, 15.011777], [0.1378, -4e-06, 1.865196], [0.1378, -4e-06, 9.325981], [0.1378, -4e-06, 16.786766], [2.6242, 2.761996, 1.865196], [2.6242, 2.761996, 9.325981], [2.6242, 2.761996, 16.786766], [1.381008, 1.380993, 3.8206], [1.381008, 1.380993, 11.281385], [1.381008, 1.380993, 18.74217], [4.143008, 1.381007, 3.640185], [4.143008, 1.381007, 11.10097], [4.143008, 1.381007, 18.561755], [1.380992, 4.142993, 3.8206], [1.380992, 4.142993, 11.281385], [1.380992, 4.142993, 18.74217], [4.142992, 4.143007, 3.640185], [4.142992, 4.143007, 11.10097], [4.142992, 4.143007, 18.561755], [5.3862, 4e-06, 5.595589], [5.3862, 4e-06, 13.056374], [2.8998, 2.762004, 5.595589], [2.8998, 2.762004, 13.056374], [2.8998, 2.762004, 20.517159], [0.0, 0.0, 0.0], [0.0, 0.0, 7.460785], [0.0, 0.0, 14.92157], [2.762, 2.762, 7.460785], [2.762, 2.762, 14.92157], [0.0, 0.0, 3.730392], [0.0, 0.0, 11.191177], [0.0, 0.0, 18.651962], [2.762, 2.762, 3.730392], [2.762, 2.762, 11.191177], [2.762, 2.762, 18.651962], [2.754228, 5e-06, 1.865196], [2.754228, 5e-06, 9.325981], [2.754228, 5e-06, 16.786766], [0.007772, 2.762005, 1.865196], [0.007772, 2.762005, 9.325981], [0.007772, 2.762005, 16.786766], [2.769772, -5e-06, 5.595589], [2.769772, -5e-06, 13.056374], [5.516228, 2.761995, 5.595589], [5.516228, 2.761995, 13.056374], [5.516228, 2.761995, 20.517159], [1.042531, 1.720184, 22.575827], [1.042527, 1.718936, 30.821895], [1.042523, 1.717688, 39.067963], [3.803499, 1.042212, 22.580939], [3.803495, 1.040964, 30.827007], [3.803491, 1.039716, 39.073075], [3.8035, 1.042524, 0.002263], [1.720499, 4.481163, 22.576413], [1.720495, 4.479915, 30.822481], [1.720491, 4.478667, 39.068549], [4.481467, 3.803192, 22.581525], [4.481463, 3.801944, 30.827593], [4.481459, 3.800696, 39.073661], [4.481468, 3.803504, 0.002849], [0.003309, -0.000624, 24.649281], [0.003305, -0.001872, 32.895349], [0.003301, -0.00312, 41.141417], [2.75893, 2.761179, 24.693306], [2.758926, 2.759931, 32.939374], [2.758922, 2.758683, 41.185442], [1.645686, 1.182014, 26.703339], [1.645682, 1.180766, 34.949407], [1.645678, 1.179518, 43.195475], [4.341051, 1.64476, 26.700034], [4.341047, 1.643512, 34.946102], [4.341043, 1.642264, 43.19217], [1.182943, 3.877367, 26.703386], [1.182939, 3.876119, 34.949454], [1.182935, 3.874871, 43.195522], [3.878309, 4.340114, 26.700081], [3.878305, 4.338866, 34.946149], [3.878301, 4.337618, 43.192217], [5.52069, 0.0, 20.508071], [5.520686, -0.001248, 28.754139], [5.520682, -0.002496, 37.000207], [5.520678, -0.003744, 45.246275], [2.765064, 2.760949, 28.710114], [2.76506, 2.759701, 36.956182], [2.765056, 2.758453, 45.20225], [-1e-06, -0.000312, 22.578676], [-5e-06, -0.00156, 30.824744], [-9e-06, -0.002808, 39.070812], [2.761999, 2.761688, 22.578676], [2.761995, 2.76044, 30.824744], [2.761991, 2.759192, 39.070812], [2.762, 2.762, 0.0], [-3e-06, -0.000936, 26.70171], [-7e-06, -0.002184, 34.947778], [-1.1e-05, -0.003432, 43.193846], [2.761997, 2.761064, 26.70171], [2.761993, 2.759816, 34.947778], [2.761989, 2.758568, 43.193846], [2.761739, -0.001135, 24.68821], [2.761735, -0.002383, 32.934278], [2.761731, 5.520369, 41.180346], [0.001017, 2.760697, 24.688203], [0.001013, 2.759449, 32.934271], [0.001009, 2.758201, 41.180339], [2.762259, 0.00051, 20.469142], [2.762255, -0.000738, 28.71521], [2.762251, -0.001986, 36.961278], [2.762247, -0.003234, 45.207346], [5.522977, 2.76143, 28.715217], [5.522973, 2.760182, 36.961285], [5.522969, 2.758934, 45.207353]]}, "structure_after_relaxing_A": {"symbols": ["O", "O", "O", "O", "O", "O", "O", "O", "O", "O", "O", "O", "O", "O", "O", "O", "O", "O", "O", "O", "O", "O", "O", "O", "O", "O", "O", "O", "O", "O", "O", "O", "O", "Ge", "Ge", "Ge", "Ge", "Ge", "Ge", "Ge", "Ge", "Ge", "Ge", "Ge", "Sr", "Sr", "Sr", "Sr", "Sr", "Sr", "Sr", "Sr", "Sr", "Sr", "Sr", "O", "O", "O", "O", "O", "O", "O", "O", "O", "O", "O", "O", "O", "O", "O", "O", "O", "O", "O", "O", "O", "O", "O", "O", "O", "O", "O", "O", "O", "O", "O", "O", "O", "O", "O", "O", "O", "O", "O", "Sn", "Sn", "Sn", "Sn", "Sn", "Sn", "Sn", "Sn", "Sn", "Sn", "Ti", "Ti", "Ti", "Sr", "Sr", "Sr", "Sr", "Sr", "Sr", "Sr", "Sr", "Sr", "Sr", "Sr", "Sr", "Sr"], "cell": [[5.524, 0.0, 0.0], [0.0, 5.524, 0.0], [-1.3e-05, -0.004056, 47.31688]], "positions": [[1.148973, 1.499053, 47.141129], [1.381008, 1.380993, 7.370577], [1.379059, 1.383968, 14.83396], [4.143008, 1.381007, 7.550992], [4.14139, 1.38106, 15.002417], [1.501866, 4.375927, 47.14257], [1.380992, 4.142993, 7.370577], [1.382817, 4.145911, 14.833691], [4.142992, 4.143007, 7.550992], [4.144321, 4.143054, 15.002152], [0.105891, 0.006659, 1.841638], [0.1378, -4e-06, 9.325981], [0.118225, 0.000818, 16.778492], [2.658921, 2.761985, 1.900813], [2.6242, 2.761996, 9.325981], [2.643702, 2.763581, 16.780724], [1.395851, 1.363275, 3.810488], [1.381008, 1.380993, 11.281385], [1.398672, 1.364042, 18.707305], [4.158187, 1.393305, 3.652954], [4.143008, 1.381007, 11.10097], [4.163341, 1.403267, 18.575823], [1.364404, 4.128255, 3.807879], [1.380992, 4.142993, 11.281385], [1.361489, 4.127194, 18.707796], [4.130621, 4.157076, 3.650331], [4.142992, 4.143007, 11.10097], [4.122893, 4.166039, 18.576389], [5.393155, -0.000887, 5.594824], [5.3862, 4e-06, 13.056374], [2.893, 2.762977, 5.598398], [2.8998, 2.762004, 13.056374], [2.839746, 2.760928, 20.502904], [0.003498, 0.002847, -0.114483], [0.0, 0.0, 7.460785], [-0.002426, 0.001944, 14.917339], [2.762, 2.762, 7.460785], [2.763694, 2.764018, 14.918469], [-0.000355, -0.003118, 3.713999], [0.0, 0.0, 11.191177], [0.000714, 0.004125, 18.642636], [2.761891, 2.758787, 3.743334], [2.762, 2.762, 11.191177], [2.759993, 2.766106, 18.648493], [2.755368, -0.00743, 1.886678], [2.754228, 5e-06, 9.325981], [2.752695, 0.004688, 16.774678], [0.00747, 2.751365, 1.886325], [0.007772, 2.762005, 9.325981], [0.007849, 2.766731, 16.774696], [2.770357, -0.003129, 5.598412], [2.769772, -5e-06, 13.056374], [5.516969, 2.7591, 5.598189], [5.516228, 2.761995, 13.056374], [5.51417, 2.770862, 20.464025], [1.048424, 1.71427, 22.562139], [1.042527, 1.718936, 30.821895], [1.042418, 1.722518, 39.062221], [3.808998, 1.048463, 22.635499], [3.803495, 1.040964, 30.827007], [3.80522, 1.045414, 39.077568], [4.026265, 1.151076, -0.064853], [1.712935, 4.475385, 22.561969], [1.720495, 4.479915, 30.822481], [1.722251, 4.482808, 39.063544], [4.475429, 3.810199, 22.635375], [4.481463, 3.801944, 30.827593], [4.479824, 3.805546, 39.078954], [4.378243, 4.026772, -0.064502], [0.039429, 0.001592, 24.659156], [0.003305, -0.001872, 32.895349], [0.024296, 0.002173, 41.145111], [2.727755, 2.762617, 24.710547], [2.758926, 2.759931, 32.939374], [2.739665, 2.760818, 41.179365], [1.646006, 1.179429, 26.725923], [1.645682, 1.180766, 34.949407], [1.642938, 1.1877, 43.213217], [4.337877, 1.638913, 26.697048], [4.341047, 1.643512, 34.946102], [4.343432, 1.649558, 43.163853], [1.183228, 3.875089, 26.726255], [1.182939, 3.876119, 34.949454], [1.183733, 3.884168, 43.210985], [3.882109, 4.334045, 26.697358], [3.878305, 4.338866, 34.946149], [3.877484, 4.347434, 43.161461], [5.444037, -0.000446, 20.497301], [5.511519, -0.001297, 28.758188], [5.520682, -0.002496, 37.000207], [5.457283, -0.004763, 45.277176], [2.773732, 2.761045, 28.715661], [2.76506, 2.759701, 36.956182], [2.815903, 2.765486, 45.157813], [-0.001828, -0.000112, 22.584471], [-5e-06, -0.00156, 30.824744], [0.001572, 0.001187, 39.075502], [2.762183, 2.761777, 22.612566], [2.761995, 2.76044, 30.824744], [2.761095, 2.763095, 39.063207], [2.763183, 2.765102, -0.130407], [0.000994, -0.00388, 26.707371], [-7e-06, -0.002184, 34.947778], [-0.000871, 0.004163, 43.210345], [2.758236, 2.757441, 26.71537], [2.761993, 2.759816, 34.947778], [2.7671, 2.767151, 43.158602], [2.75889, -0.008949, 24.700011], [2.761735, -0.002383, 32.934278], [2.75923, 5.531626, 41.181092], [0.00368, 2.753856, 24.699973], [0.001013, 2.759449, 32.934271], [0.005611, 2.768102, 41.181185], [2.769763, 0.00896, 20.464221], [2.764509, -0.006036, 28.718702], [2.762251, -0.001986, 36.961278], [2.76649, 0.008173, 45.224731], [5.5198, 2.756582, 28.718664], [5.522973, 2.760182, 36.961285], [5.520446, 2.771555, 45.225013]]}}, "run_times": ["r²SCAN relaxation of a strained layer in the DFT code, 4 runs (20 atoms): 21 to 133 s each on 16 vCPUs (AMD EPYC, Intel Xeon).", "r²SCAN bands and permittivity of a strained layer in the DFT code, 2 runs (20 atoms): 146 to 182 s each on 16 vCPUs (AMD EPYC, Intel Xeon).", "r²SCAN, HSE06, dielectric-dependent hybrid and spin–orbit levels of a strained layer in the DFT code, 2 runs (20 atoms): 83 to 167 s each on 16 vCPUs (AMD EPYC).", "r²SCAN relaxation of the superlattice (120 atoms): 241 s on 16 vCPUs (Intel Xeon)."]}